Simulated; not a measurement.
{"material": "amorphous SiO₂/largely crystalline HfO₂ with an oxide layer of 50% Dy and 50% Po", "family": "dipole layers between amorphous silica and largely crystalline hafnia", "design": {"dopant": "Dy", "codopant": "Po", "share": 50}, "added_cations_1e14_per_cm2": {"Dy": 3.63, "Po": 3.63}, "method": "Learned potentials made this structure. NEP89 quenched the two films, and PET-MAD relaxed them, and then, with every mass set to 25 u, melted the middle of the stack at 5000 K, held it at 3200 K for 4.5 ps, cooled it to 1400 K in 9 ps and then to 100 K, and relaxed it. r²SCAN in our DFT code at 500 eV (PAW, Γ point, dipole correction) then relaxed it for up to 12 steps, towards 0.12 eV/Å. Atoms tagged 0 stayed where the potentials put them, and those tagged 2 moved as one body. The undoped stacks' and crystalline oxides' values were calculated beforehand in our DFT code, with the same PAW files. A threshold shift is the vacuum step of a blank, which is the same stack with a layer of HfO₂, less this stack's. The learned potential is poor for open 4f shells, so it melted Y in place of Dy, and only the DFT relaxation tells the two apart. There Dy is trivalent, with its 4f electrons held in the core, so their levels are left out of the gap.", "check_against_measurements": "This method missed its check: for six elements, differences between mean shifts were 0.32 V off, where 0.25 was allowed and predicting no change gives 0.44. That supports a large change's direction, and not its size. The other quantities are unchecked. Measured with Dy alone, in other stacks: about −0.25 V from a 1 nm cap, of which an unknown share reached the interface (Van Elshocht et al., Journal of Vacuum Science and Technology B 27, 209, 2009). No measured shift was compared for Po.", "limits": "There is no silicon channel, gate metal or fixed charge, and the layer was put at the interface by hand. The potentials have no explicit long-range electrostatics. PET-MAD's energies favour large dipoles more than r²SCAN's do, so it probably exaggerates differences between layers. The slab's free faces can set its gap. The melt's height is fixed by an assumed volume for each oxide, which the added thickness mostly repeats.", "note": "This is one small glass. Its step scatters from glass to glass by 0.6 to 1.2 V, depending on the layer, so only the mean of many is a prediction. A state's shares are as our DFT code divides it among the atoms, and another division would give other shares.", "caution": "Some of these results are doubtful; see the notes after them.", "zero_of_the_shifts": "The blank only adds HfO₂ to HfO₂, which should shift nothing, yet its vacuum step lies 0.26 ± 0.05 V from that of the stack with no layer, for an unknown cause. So the zero of these shifts is unsure by about that much, and those from the blank were mostly more negative than the measured ones.", "threshold_shift_of_all_cells_V": {"mean": -0.681, "standard_error": 0.073, "cells": 126, "mean_from_the_stack_with_no_layer": -0.402}, "r2SCAN": {"vacuum_step_hafnia_less_silica_eV": -1.533, "slab_gap_eV": 3.396, "highest_filled_state_shares": {"O": 0.94, "Si": 0.01, "Hf": 0.03, "Po": 0.0, "Dy": 0.01}, "lowest_empty_state_shares": {"O": 0.48, "Si": 0.02, "Hf": 0.0, "Po": 0.48, "Dy": 0.02}, "threshold_shift_V": 0.243, "largest_force_left_eV_per_angstrom": 0.244, "dopants": {"Dy": {"effective_coordination_number": 5.87, "oxygen_bond_angstrom": 2.294, "share_of_its_oxygens_on_Si": 0.16, "share_of_its_oxygens_on_Hf": 0.58}, "Po": {"effective_coordination_number": 3.56, "oxygen_bond_angstrom": 2.063, "share_of_its_oxygens_on_Si": 0.5, "share_of_its_oxygens_on_Hf": 0.14}}, "Si_O_Si_bridges": 40, "oxygens_on_one_Si": 16, "O_O_bonds": 0}, "structure_from_the_learned_potentials": {"cell_angstrom": [10.5, 10.5, 29.0], "elements": "O Si O Si O O O Si Si Si Si O O O O O O O Si O O O O O O O O Si Si O O O Si Si Si Si O O O O O Si O Si Si O O Si O O O Si Si Si O O Si O O O O O O O O O O Si Si O O Si O O O Hf Hf O O O O Hf Hf O O Hf O O O Hf Hf O Hf O O O O O O Hf Hf Hf O Hf Hf O O O O O O O O O Hf Hf Hf O O O O Hf Hf O O O Hf O O Hf O Hf Hf O Hf O O O O Hf O O O O O O Po O O O O O O Dy Po O O Dy O Po Dy O Po O Dy O", "tags": "0001110010001000011100110010001011000011000011100001111111001111101111101221112211222212211111211122221112111111111222212222221111212121221222221111111111111111111111", "positions_angstrom": [[5.39, 8.342, 5.641], [2.246, 3.444, 5.725], [2.34, 6.485, 7.709], [3.549, 9.091, 10.702], [6.485, 5.035, 10.674], [5.962, 6.082, 13.37], [1.194, 2.421, 5.007], [0.856, 8.887, 6.223], [7.798, 4.493, 9.89], [4.861, 2.137, 6.339], [2.404, 6.354, 6.08], [0.125, 1.775, 7.332], [9.19, 9.763, 10.612], [1.341, 10.381, 5.786], [5.27, 7.155, 7.956], [6.27, 3.005, 6.351], [5.158, 4.375, 8.2], [1.964, 2.105, 11.969], [2.619, 1.688, 10.552], [9.973, 3.664, 16.494], [3.773, 2.955, 5.432], [7.704, 4.504, 8.235], [9.935, 0.526, 15.632], [3.484, 3.066, 10.105], [3.962, 6.274, 5.711], [1.108, 8.76, 7.821], [2.477, 8.235, 9.828], [6.443, 4.4, 7.204], [5.823, 9.786, 6.254], [7.312, 9.922, 5.666], [7.164, 0.457, 9.608], [1.628, 7.661, 5.485], [1.554, 3.583, 12.597], [7.248, 1.738, 10.556], [0.986, 2.712, 8.312], [5.941, 8.342, 8.812], [6.418, 5.698, 6.212], [5.719, 9.681, 7.883], [3.367, 0.25, 10.536], [7.084, 9.108, 11.985], [4.353, 1.982, 7.89], [0.433, 1.247, 5.829], [5.031, 0.62, 5.781], [8.786, 10.09, 6.218], [8.426, 10.066, 12.08], [5.02, 8.604, 10.129], [2.303, 9.103, 15.113], [1.553, 7.498, 8.722], [9.752, 8.802, 5.955], [9.444, 0.815, 5.366], [1.853, 4.984, 5.39], [3.28, 8.497, 16.26], [0.101, 5.066, 10.108], [2.183, 8.086, 18.813], [9.306, 9.727, 13.363], [0.544, 3.266, 13.832], [6.39, 1.184, 15.454], [5.829, 2.438, 10.142], [0.121, 3.906, 8.959], [8.699, 10.322, 7.834], [7.525, 8.317, 9.126], [9.046, 5.369, 10.43], [2.94, 4.2, 13.201], [0.588, 6.517, 9.562], [1.482, 1.662, 9.42], [2.088, 3.343, 7.324], [3.766, 9.75, 17.172], [8.235, 9.797, 9.284], [4.751, 3.006, 9.072], [8.249, 2.976, 10.287], [4.976, 1.733, 15.898], [5.295, 6.881, 6.354], [2.261, 1.694, 15.952], [7.799, 0.608, 23.989], [7.471, 9.358, 22.176], [4.829, 5.906, 19.806], [7.612, 0.612, 18.602], [1.093, 7.575, 19.996], [10.24, 0.613, 23.938], [4.942, 9.364, 21.979], [8.064, 7.65, 16.962], [2.692, 0.87, 17.787], [1.108, 4.108, 22.464], [2.548, 4.106, 23.991], [4.989, 7.612, 23.938], [8.944, 5.858, 23.564], [8.833, 2.325, 18.513], [7.799, 4.108, 23.993], [2.221, 2.358, 22.176], [10.246, 2.132, 19.872], [7.485, 7.418, 18.788], [6.175, 0.397, 14.033], [1.901, 4.104, 18.206], [6.212, 0.678, 20.335], [2.549, 0.607, 23.99], [5.767, 4.164, 20.293], [10.262, 8.03, 15.369], [0.916, 0.588, 20.43], [7.471, 2.359, 22.177], [3.693, 5.857, 23.565], [3.694, 9.356, 23.564], [6.358, 4.109, 22.466], [0.535, 5.697, 18.048], [10.118, 5.919, 19.769], [10.212, 9.494, 19.724], [2.221, 9.358, 22.176], [7.504, 2.431, 15.25], [6.066, 7.553, 20.406], [8.393, 5.436, 18.945], [0.566, 4.069, 20.208], [8.911, 0.483, 20.198], [3.807, 0.559, 19.541], [1.515, 9.568, 18.542], [7.21, 8.44, 14.762], [5.015, 2.339, 19.68], [1.107, 0.608, 22.465], [8.945, 2.358, 23.566], [10.24, 4.113, 23.935], [10.194, 2.365, 21.98], [9.08, 7.746, 19.983], [7.799, 7.608, 23.99], [1.108, 7.608, 22.462], [8.944, 9.358, 23.565], [2.548, 7.606, 23.988], [10.192, 9.367, 21.979], [10.192, 5.867, 21.979], [4.986, 9.457, 19.866], [9.19, 9.78, 17.983], [3.573, 2.74, 18.276], [8.798, 9.363, 15.845], [2.221, 5.856, 22.176], [0.365, 2.194, 15.559], [6.358, 7.608, 22.464], [1.213, 6.438, 13.914], [6.358, 0.607, 22.464], [7.237, 0.255, 16.496], [7.471, 5.857, 22.178], [10.24, 7.613, 23.935], [3.626, 7.945, 19.576], [3.694, 2.357, 23.566], [4.943, 2.364, 21.982], [4.989, 4.112, 23.937], [4.989, 0.609, 23.936], [4.942, 5.866, 21.981], [8.277, 5.34, 15.458], [4.498, 7.727, 15.573], [4.792, 5.08, 12.014], [0.926, 4.536, 11.41], [5.396, 3.437, 13.037], [2.19, 4.476, 16.293], [5.914, 6.198, 18.113], [1.064, 2.142, 18.293], [5.858, 4.472, 15.549], [6.355, 6.685, 15.868], [5.714, 8.977, 13.477], [3.113, 5.167, 19.346], [6.508, 9.286, 18.625], [0.212, 5.704, 15.78], [2.434, 7.488, 17.305], [0.991, 8.397, 13.708], [7.865, 3.847, 17.335], [3.436, 8.718, 12.256], [7.254, 4.146, 14.031], [6.36, 2.262, 18.269], [3.804, 3.367, 15.213], [7.822, 1.128, 11.966]]}, "structure_after_r2SCAN": {"cell_angstrom": [10.5, 10.5, 29.0], "elements": "O Si O Si O O O Si Si Si Si O O O O O O O Si O O O O O O O O Si Si O O O Si Si Si Si O O O O O Si O Si Si O O Si O O O Si Si Si O O Si O O O O O O O O O O Si Si O O Si O O O Hf Hf O O O O Hf Hf O O Hf O O O Hf Hf O Hf O O O O O O Hf Hf Hf O Hf Hf O O O O O O O O O Hf Hf Hf O O O O Hf Hf O O O Hf O O Hf O Hf Hf O Hf O O O O Hf O O O O O O Po O O O O O O Dy Po O O Dy O Po Dy O Po O Dy O", "tags": "0001110010001000011100110010001011000011000011100001111111001111101111101221112211222212211111211122221112111111111222212222221111212121221222221111111111111111111111", "positions_angstrom": [[5.39, 8.342, 5.641], [2.246, 3.444, 5.725], [2.34, 6.485, 7.709], [3.542, 9.119, 10.662], [6.508, 5.144, 10.606], [6.004, 6.396, 13.178], [1.194, 2.421, 5.007], [0.856, 8.887, 6.223], [7.816, 4.552, 9.869], [4.861, 2.137, 6.339], [2.404, 6.354, 6.08], [0.125, 1.775, 7.332], [9.283, 9.901, 10.543], [1.341, 10.381, 5.786], [5.27, 7.155, 7.956], [6.27, 3.005, 6.351], [5.158, 4.375, 8.2], [1.975, 2.163, 11.965], [2.614, 1.723, 10.549], [10.157, 4.007, 16.313], [3.773, 2.955, 5.432], [7.704, 4.504, 8.235], [10.277, 0.798, 15.512], [3.466, 3.084, 10.072], [3.962, 6.274, 5.711], [1.108, 8.76, 7.821], [2.485, 8.241, 9.81], [6.443, 4.4, 7.204], [5.823, 9.786, 6.254], [7.312, 9.922, 5.666], [7.165, 0.512, 9.586], [1.628, 7.661, 5.485], [1.652, 3.686, 12.544], [7.251, 1.802, 10.522], [0.986, 2.712, 8.312], [5.941, 8.342, 8.812], [6.418, 5.698, 6.212], [5.719, 9.681, 7.883], [3.362, 0.272, 10.547], [7.244, 9.215, 11.86], [4.353, 1.982, 7.89], [0.433, 1.247, 5.829], [5.031, 0.62, 5.781], [8.786, 10.09, 6.218], [8.526, 10.215, 12.01], [5.023, 8.616, 10.14], [2.671, 9.393, 14.892], [1.553, 7.498, 8.722], [9.752, 8.802, 5.955], [9.444, 0.815, 5.366], [1.853, 4.984, 5.39], [3.662, 8.729, 15.996], [0.117, 5.085, 10.084], [2.61, 8.348, 18.513], [9.419, 10.003, 13.306], [0.662, 3.544, 13.81], [6.57, 1.339, 15.267], [5.82, 2.486, 10.148], [0.121, 3.906, 8.959], [8.699, 10.322, 7.834], [7.521, 8.355, 9.15], [9.072, 5.391, 10.442], [3.081, 4.283, 13.033], [0.56, 6.545, 9.532], [1.471, 1.663, 9.426], [2.088, 3.343, 7.324], [4.232, 9.935, 16.923], [8.239, 9.84, 9.288], [4.74, 3.016, 9.065], [8.247, 3.036, 10.262], [5.198, 1.878, 15.879], [5.295, 6.881, 6.354], [2.634, 1.885, 15.559], [8.254, 0.909, 23.608], [7.926, 9.659, 21.795], [5.296, 6.215, 19.446], [8.03, 0.88, 18.271], [1.526, 7.861, 19.696], [10.695, 0.914, 23.558], [5.397, 9.665, 21.599], [8.463, 7.832, 16.546], [3.208, 1.152, 17.36], [1.564, 4.408, 22.084], [3.003, 4.407, 23.61], [5.444, 7.913, 23.557], [9.4, 6.159, 23.184], [9.192, 2.613, 18.213], [8.254, 4.408, 23.612], [2.677, 2.658, 21.796], [10.669, 2.405, 19.491], [7.949, 7.791, 18.402], [6.125, 0.573, 13.891], [2.301, 4.434, 17.945], [6.649, 0.962, 19.967], [3.004, 0.908, 23.61], [6.221, 4.456, 19.904], [10.618, 8.235, 15.101], [1.373, 0.907, 20.031], [7.926, 2.66, 21.797], [4.148, 6.158, 23.185], [4.149, 9.657, 23.184], [6.814, 4.41, 22.085], [0.934, 6.025, 17.713], [10.512, 6.215, 19.425], [10.653, 9.765, 19.36], [2.676, 9.659, 21.796], [7.679, 2.566, 14.946], [6.524, 7.855, 20.031], [8.786, 5.741, 18.646], [1.029, 4.34, 19.807], [9.364, 0.764, 19.846], [4.241, 0.867, 19.178], [1.95, 9.825, 18.188], [7.392, 8.666, 14.5], [5.426, 2.627, 19.341], [1.563, 0.909, 22.084], [9.4, 2.659, 23.186], [10.695, 4.414, 23.554], [10.649, 2.666, 21.6], [9.522, 8.029, 19.646], [8.255, 7.908, 23.609], [1.564, 7.909, 22.082], [9.399, 9.658, 23.184], [3.004, 7.907, 23.608], [10.648, 9.668, 21.598], [10.647, 6.168, 21.599], [5.384, 9.748, 19.489], [9.518, 9.933, 17.701], [3.926, 3.061, 17.988], [9.134, 9.591, 15.438], [2.676, 6.157, 21.795], [0.682, 2.468, 15.6], [6.813, 7.909, 22.084], [1.741, 6.671, 13.731], [6.813, 0.908, 22.083], [7.564, 0.44, 16.188], [7.926, 6.158, 21.798], [10.695, 7.914, 23.555], [4.046, 8.224, 19.284], [4.149, 2.658, 23.186], [5.399, 2.664, 21.601], [5.444, 4.413, 23.557], [5.445, 0.91, 23.556], [5.397, 6.167, 21.6], [8.562, 5.545, 15.042], [4.833, 7.959, 15.233], [4.874, 5.311, 11.932], [0.999, 4.611, 11.355], [5.522, 3.687, 12.94], [2.423, 4.613, 15.99], [6.371, 6.489, 17.762], [1.418, 2.398, 17.787], [6.168, 4.646, 15.36], [6.698, 6.862, 15.563], [5.849, 9.116, 13.324], [3.56, 5.529, 18.975], [6.887, 9.572, 18.253], [0.474, 5.92, 15.467], [2.863, 7.707, 17.028], [1.434, 8.588, 13.498], [8.135, 4.19, 17.134], [3.398, 8.709, 12.205], [7.485, 4.257, 13.811], [6.744, 2.522, 17.926], [4.096, 3.54, 14.982], [7.858, 1.242, 11.926]]}, "notes_on_the_results": {"known_limit": "Where our DFT code holds a lanthanide's 4f shell in the core, it uses pslibrary's PAW files with an added f projector. That projector was set by agreement with VASP, so a repeat in VASP isn't wholly independent. "}, "run_times": ["melt and quench of 2 cells with the learned potential PET-MAD, 64 runs (166 atoms): 2,064 to 7,037 s each on 4 vCPUs (AMD EPYC, Intel Xeon).", "r²SCAN relaxation in our DFT code, 128 runs (166 atoms): 518 to 2,985 s each on 16 vCPUs (AMD EPYC, Intel Xeon).", "HSE06 single point in our DFT code, 4 runs (166 atoms): 875 to 1,582 s each on 16 vCPUs (AMD EPYC, Intel Xeon)."]}